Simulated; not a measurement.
{"formula": "CoPt3O8", "space_group": "R-3m", "property": "band gap", "method": {"name": "HSE06, without phonons or spin–orbit coupling, but for the values that name the coupling", "program": "dft", "known_error": "In our tests on 44 magnetic insulators of 3d metals, HSE06 missed the measured gap, mostly an edge of absorption, by 0.7 eV on average, and was usually too wide."}, "notes": ["Whether the gap is direct is judged in the zone of the magnetic cell, which is twice as large as the crystal's primitive cell and folds its bands.", "HSE06 can hold up moments and open a false gap in a compound that is really a metal, as many with one d electron or a mixed valence are.", "That is with the moments along c, and is only an estimate, since a magnet's band edges may be other states in the two methods.", "The remaining notes are on the crystal's structure and ground state.", "r²SCAN+rVV10 can choose the wrong magnetic order, or give one to a crystal that really has none."], "caution": "The crystal's structure or ground state is in some doubt; see the notes after the results.", "structure": {"cell": {"a": 6.081, "c": 12.753}, "sites": [["Co", "3a", 0, 0, 0], ["Pt", "9e", 0.5, 0, 0], ["O", "6c", 0, 0, 0.2574], ["O", "18h", 0.1587, 0.8413, 0.0718]], "relaxed_in": "r²SCAN+rVV10", "starting_structure": "a calculated one from the Alexandria database"}, "values": {"band_gap_eV": 2.16, "gap_type": "direct", "least_direct_gap_eV": 2.16, "band_gap_with_spin_orbit_eV": 2.11, "sizes_of_the_largest_moments_within_atomic_spheres_μB": {"Co": 1.14}}, "ground_state": {"method": "r²SCAN+rVV10", "program": "dft", "energy_above_hull_meV_per_atom": 98, "band_gap_eV": 0.5, "band_gap_with_spin_orbit_eV": 0.44, "magnetic_order": "antiferromagnetic", "kind_of_order_is_decided_in_this_method": false}, "notes_on_the_results": {"notes": ["The gap with spin–orbit coupling is HSE06's, less the 0.05 eV that the coupling takes from the gap in r²SCAN+rVV10 on this structure.", "The remaining notes are on the crystal's structure and ground state.", "The magnetic order is undecided, since the lowest states are too close to rank with confidence."]}, "run_times": {"this_property": ["HSE06 single point with band energies (24 atoms, 36 k-points, bands at 3 k-points, spin-polarised): 76 s on 16 vCPUs (AMD EPYC)."]}}